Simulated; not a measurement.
{"reaction": "Co(dmamp)3 → Co(dmamp)2 + dmamp", "what": "Loss of dmamp from tris(1-dimethylamino-2-methyl-2-propoxo)cobalt as a radical, in the gas", "ligands": {"dmamp": "1-dimethylamino-2-methyl-2-propoxo"}, "about": "Each species is calculated as one uncharged molecule in vacuum, in its lowest form found, whatever its form in a real solid, liquid or vapour. Molecules are chosen to fill series, and some have never been made.", "series": ["Loss of dmamp from M(dmamp)3 as a radical, in the gas", "Loss of X from CoX3 as a radical, in the gas"], "method": {"program": "The DFT code, in Gaussian basis sets, with all electrons and scalar relativity (X2C).", "structures": "Shapes, conformers and spins were searched with the learned potential OrbMol-v2. The lowest few of each spin were then relaxed in PBE0-D3(BJ), which also gave the harmonic vibrations. That used x2c-TZVPPall on C and H, and the energies' basis on other atoms.", "energies": "Single points on those structures, each with a search for lower electronic states, in x2c-TZVPPall (quadruple zeta from K on) with added diffuse functions, and with no counterpoise correction. Open shells are unrestricted, and so is a singlet where that lowers it. Each species has the spin that is lowest in ωB97M-V, which is the main method. ωB97M(2) is a double hybrid. Its second-order term can fail badly for a partly filled d shell, above all in the first row.", "thermal_terms": "An ideal gas at 1 bar, of rigid rotors with PBE0-D3(BJ)'s unscaled harmonic vibrations. The entropy of modes under about 100 cm⁻¹ is damped by Grimme's formula. Only one conformer counts, so entropies and free energies of floppy molecules are rough. All the methods share these terms, and the spin–orbit shift.", "charges_and_bond_orders": "Intrinsic charges and spin populations come from the DFT code's own form of intrinsic atomic orbitals, and bond orders are Wiberg–Mayer indices in similar orbitals.", "spin_orbit_coupling": "Only degenerate radicals' first-order lowering is counted, from their PBE0 orbitals, or for a free atom from the DFT code's built-in PBE atom."}, "check_against_measurements": "This reaction counts as unchecked, as the check had too few cases like it. On 30 measured transition metals' bond enthalpies (nearly all to F, Cl or methyl, and none of them to Zr or Hf), ωB97M-V is off by a mean of 18 kJ/mol (4.8%), and passes the marks that were set beforehand.", "check_of_the_search": "Of 139 random reactions that were searched again, with 2.5 times the effort and other random starts, 0 of 263 species and 2 of 32 saddles came out over 4 kJ/mol lower. The largest fall in a barrier was 41 kJ/mol (13%). The reaction enthalpies moved by a mean of 0.1 kJ/mol (0.04%). That leaves out 1 whose repeat hadn't ended.", "doubts": ["Some of these results are doubtful; see the notes after them."], "products_less_reactants": {"enthalpy_at_298_K_kJ_per_mol": {"ωB97M-V": 145.5, "PBE0-D3(BJ)": 153.1, "r²SCAN-D4": 144.9, "ωB97M(2)": 115.3}, "agreement": "The 4 values agree on its sign. They span 38 kJ/mol, or 26% of ωB97M-V's.", "its_parts_kJ_per_mol": {"ωB97M-V electronic energy": 153.6, "spin–orbit shift": 0.0, "PBE0-D3(BJ) zero-point energy": -6.6, "heating to 298 K": -1.4}, "PBE0-D3(BJ)_entropy_at_298_K_J_per_mol_K": 191, "ωB97M-V_Gibbs_energy_at_1_bar_kJ_per_mol": {"298 K": 88, "500 K": 47, "700 K": 5}, "D3(BJ)_dispersion's_part_of_PBE0's_value_kJ_per_mol": 35.5}, "the_broken_bond_in_PBE0-D3(BJ)": {"ligand": "dmamp", "binds": "by 1 of its 2 possible donor atoms", "distances_Å": {"Co–O": 1.785, "Co–N": 4.705}, "sum_of_those_bonds'_orders": 0.68, "relaxed_force_constant_N_per_m": 300, "ligand's_intrinsic_charge_e": -0.55, "ligand's_Bader_charge_e": -0.57, "electronic_energy_to_part_the_unrelaxed_fragments_kJ_per_mol": 325, "their_relaxation_afterwards_kJ_per_mol": {"the rest": -145, "the ligand": -18}}, "ceilings_on_the_rate": {"method": "A rough ceiling, as no path was searched: the equilibrium constant, times the rate at which the two products would rejoin if every collision of hard spheres 5 Å across did so, and at most kT/h. A barrier to rejoining, a change of spin or the need to line up makes the real rate lower, perhaps by powers of ten. It's the forward rate alone, in the high-pressure limit, so a small molecule at a reactor's pressure can be far slower, and a surface far faster. The rates aren't checked against measurements, and an error of 10 kJ/mol changes one 8-fold at 300 °C. The methods share their entropies, whose error can be tenfold too, and isn't in the spread.", "200 °C": {"log10_of_the_rate_per_s": {"ωB97M-V": 3.9, "PBE0-D3(BJ)": 3.0, "r²SCAN-D4": 3.9, "ωB97M(2)": 7.2}, "spread_across_methods_in_powers_of_ten": 4.2, "in_ωB97M-V": {"set_by": "the products' parting", "ΔH_kJ_per_mol": 144, "log10_of_the_prefactor_of_exp(−ΔH/RT)_per_s": 19.7}}, "300 °C": {"log10_of_the_rate_per_s": {"ωB97M-V": 6.7, "PBE0-D3(BJ)": 6.0, "r²SCAN-D4": 6.8, "ωB97M(2)": 9.5}, "spread_across_methods_in_powers_of_ten": 3.5, "in_ωB97M-V": {"set_by": "the products' parting", "ΔH_kJ_per_mol": 142, "log10_of_the_prefactor_of_exp(−ΔH/RT)_per_s": 19.7}}, "400 °C": {"log10_of_the_rate_per_s": {"ωB97M-V": 8.7, "PBE0-D3(BJ)": 8.1, "r²SCAN-D4": 8.8, "ωB97M(2)": 11.1}, "spread_across_methods_in_powers_of_ten": 2.9, "in_ωB97M-V": {"set_by": "the products' parting", "ΔH_kJ_per_mol": 141, "log10_of_the_prefactor_of_exp(−ΔH/RT)_per_s": 19.7}}}, "species": [{"species": "Co(dmamp)3", "name": "tris(1-dimethylamino-2-methyl-2-propoxo)cobalt", "formula": "C18H42CoN3O3", "spin": "quintet", "⟨S²⟩_in_ωB97M-V": 6.013, "spins_tried": ["singlet", "triplet", "quintet"], "electronic_energies_of_other_low_spins_over_this_one_kJ_per_mol": {"triplet": {"ωB97M-V": 7.5, "PBE0-D3(BJ)": 24.7, "r²SCAN-D4": 9.3, "ωB97M(2)": -26.0}, "broken-symmetry singlet (a mixture of spins, with ⟨S²⟩ = 0.93 in ωB97M-V)": {"ωB97M-V": 57.3, "PBE0-D3(BJ)": 72.9, "r²SCAN-D4": 41.5, "ωB97M(2)": 17.1}}, "starts_relaxed": {"by the learned potential": 122, "by DFT, until clearly higher": 8}, "in_PBE0-D3(BJ)": {"bonds_to_the_centre": [{"ligand": "dmamp", "count": 1, "binds": "by 1 of its 2 possible donor atoms", "distances_Å": {"Co–O": 1.785, "Co–N": 4.705}, "sum_of_those_bonds'_orders": 0.68, "relaxed_force_constant_N_per_m": 300, "ligand's_intrinsic_charge_e": -0.55}, {"ligand": "dmamp", "count": 1, "binds": "by 2 of its 2 possible donor atoms", "distances_Å": {"Co–O": 1.865, "Co–N": 2.214}, "sum_of_those_bonds'_orders": 0.75, "ligand's_intrinsic_charge_e": -0.52}, {"ligand": "dmamp", "count": 1, "binds": "by 2 of its 2 possible donor atoms", "distances_Å": {"Co–O": 1.852, "Co–N": 2.238}, "sum_of_those_bonds'_orders": 0.78, "ligand's_intrinsic_charge_e": -0.51}], "angles_degrees": {"N–Co–N": [162], "N–Co–O": [81, 83, 87, 89, 98, 100], "O–Co–O": [112, 122, 125]}, "centre's_charge_e": {"intrinsic": 1.57, "Bader": 1.63}, "centre's_intrinsic_spin_population": 3.0, "dipole_moment_D": 0.81, "highest_filled_level_eV": -5.94, "orbital_gap_eV": 3.92, "zero_point_energy_kJ_per_mol": 1578.2, "entropy_at_298_K_J_per_mol_K": 817, "strongest_harmonic_infrared_bands_[cm⁻¹,km/mol]": [[1022, 152], [1156, 164], [1183, 182], [3007, 281], [3127, 142]], "atoms_Å": "Co 0.000 0.000 0.000; O 0.732 0.808 1.413; C 1.933 0.926 2.128; C 2.915 -0.168 1.723; C 2.552 2.293 1.855; C 1.661 0.791 3.635; N 0.885 1.855 4.232; C 1.133 1.953 5.650; C -0.533 1.735 3.974; H 2.573 -1.147 2.061; H 3.902 0.011 2.153; H 3.007 -0.204 0.636; H 3.411 2.461 2.507; H 2.898 2.352 0.822; H 1.824 3.080 2.044; H 2.637 0.778 4.128; H 1.204 -0.197 3.821; H 0.575 2.796 6.064; H 2.194 2.124 5.837; H 0.828 1.045 6.203; H -1.055 2.596 4.397; H -0.961 0.822 4.431; H -0.717 1.699 2.903; O -1.699 0.436 -0.633; C -1.861 0.980 -1.903; C -2.616 -0.013 -2.789; C -2.699 2.257 -1.821; C -0.472 1.205 -2.540; N 0.560 1.489 -1.540; C 1.884 1.280 -2.113; C 0.445 2.840 -1.004; H -2.715 0.355 -3.814; H -2.086 -0.966 -2.813; H -3.616 -0.182 -2.386; H -3.668 2.013 -1.383; H -2.237 3.018 -1.195; H -2.868 2.684 -2.813; H -0.499 1.999 -3.300; H -0.169 0.278 -3.029; H 1.973 0.242 -2.427; H 2.060 1.949 -2.966; H 2.641 1.479 -1.354; H 0.385 3.579 -1.813; H 1.311 3.059 -0.386; H -0.438 2.919 -0.376; O 0.818 -1.314 -1.018; C 0.426 -2.645 -0.903; C 1.573 -3.467 -0.311; C 0.123 -3.204 -2.292; C -0.882 -2.723 -0.087; N -0.946 -1.756 1.014; C -2.337 -1.505 1.387; C -0.233 -2.215 2.198; H 1.277 -4.502 -0.128; H 1.944 -3.039 0.618; H 2.406 -3.469 -1.017; H -0.650 -2.609 -2.780; H 1.024 -3.166 -2.906; H -0.217 -4.242 -2.244; H -1.698 -2.460 -0.762; H -1.066 -3.742 0.282; H -2.818 -2.427 1.742; H -2.362 -0.766 2.188; H -2.870 -1.100 0.532; H 0.824 -2.334 1.993; H -0.347 -1.477 2.989; H -0.635 -3.176 2.546"}}, {"species": "Co(dmamp)2", "name": "bis(1-dimethylamino-2-methyl-2-propoxo)cobalt", "formula": "C12H28CoN2O2", "spin": "doublet", "⟨S²⟩_in_ωB97M-V": 0.776, "spins_tried": ["doublet", "quartet"], "electronic_energies_of_other_low_spins_over_this_one_kJ_per_mol": {"quartet": {"ωB97M-V": 20.3, "PBE0-D3(BJ)": 10.9, "r²SCAN-D4": 44.3, "ωB97M(2)": 67.4}}, "starts_relaxed": {"by the learned potential": 66, "by DFT, until clearly higher": 5}, "in_PBE0-D3(BJ)": {"bonds_to_the_centre": [{"ligand": "dmamp", "count": 2, "binds": "by 2 of its 2 possible donor atoms", "distances_Å": {"Co–O": 1.816, "Co–N": 1.968}, "sum_of_those_bonds'_orders": 0.87, "ligand's_intrinsic_charge_e": -0.46}], "angles_degrees": {"N–Co–N": [179], "N–Co–O": [88, 92], "O–Co–O": [177]}, "centre's_charge_e": {"intrinsic": 0.93, "Bader": 1.06}, "centre's_intrinsic_spin_population": 0.96, "dipole_moment_D": 0.05, "highest_filled_level_eV": -5.17, "orbital_gap_eV": 4.92, "zero_point_energy_kJ_per_mol": 1057.5, "entropy_at_298_K_J_per_mol_K": 597, "strongest_harmonic_infrared_bands_[cm⁻¹,km/mol]": [[1190, 120], [1236, 147], [3014, 179], [3025, 161], [3043, 140]], "atoms_Å": "Co 0.000 0.000 0.000; O 1.034 1.432 0.425; C 1.542 2.158 -0.649; C 1.602 3.637 -0.280; C 2.959 1.679 -0.976; C 0.563 1.998 -1.821; N -0.015 0.637 -1.862; C 0.758 -0.274 -2.712; C -1.388 0.679 -2.376; H 0.611 3.988 0.012; H 2.275 3.772 0.569; H 1.965 4.253 -1.108; H 3.614 1.916 -0.136; H 2.987 0.598 -1.109; H 3.363 2.158 -1.872; H -0.268 2.681 -1.640; H 1.002 2.256 -2.793; H 0.735 0.066 -3.756; H 1.791 -0.317 -2.380; H 0.320 -1.267 -2.635; H -1.802 -0.326 -2.338; H -1.992 1.330 -1.747; H -1.404 1.057 -3.406; O -0.952 -1.483 -0.443; C -1.054 -2.458 0.547; C 0.027 -3.522 0.342; C -2.420 -3.132 0.457; C -0.959 -1.753 1.907; N -0.002 -0.625 1.866; C -0.436 0.449 2.765; C 1.352 -1.026 2.261; H -0.165 -4.045 -0.597; H 0.044 -4.259 1.149; H 1.015 -3.067 0.258; H -2.559 -3.885 1.238; H -2.520 -3.621 -0.513; H -3.210 -2.384 0.545; H -1.939 -1.318 2.112; H -0.715 -2.431 2.733; H 0.255 1.283 2.666; H -0.462 0.097 3.804; H -1.431 0.784 2.476; H 1.361 -1.357 3.308; H 1.705 -1.838 1.633; H 2.012 -0.170 2.136"}}, {"species": "dmamp", "name": "1-dimethylamino-2-methyl-2-propoxyl radical", "formula": "C6H14NO", "smiles": "CN(C)CC(C)(C)[O]", "spin": "doublet", "⟨S²⟩_in_ωB97M-V": 0.758}], "notes_on_the_results": {"doubts": ["The methods disagree on the spin of Co(dmamp)3: the triplet is lower in ωB97M(2). Every value is for the quintet."]}, "run_times": ["search over shapes, conformers and spins, with the learned potential OrbMol-v2, 3 runs (22 to 67 atoms): 70 to 1,679 s each on 4 vCPUs (AMD EPYC, Intel Xeon).", "PBE0-D3(BJ) relaxations and vibrations, in the DFT code (67 atoms): 13,163 s on 32 vCPUs (AMD EPYC).", "single points in four functionals, with PBE0's charges and bond orders, in the DFT code, 3 runs (67 atoms): 1,257 to 2,132 s each on 32 vCPUs (AMD EPYC).", "PBE0-D3(BJ) relaxations and vibrations, in the DFT code (45 atoms): 15,070 s on 16 vCPUs (AMD EPYC).", "single points in four functionals, with PBE0's charges and bond orders, in the DFT code, 2 runs (45 atoms): 1,056 to 1,070 s each on 16 vCPUs (AMD EPYC).", "PBE0-D3(BJ) relaxations and vibrations, in the DFT code (22 atoms): 129 s on 8 vCPUs (AMD EPYC).", "single points in four functionals, with PBE0's charges and bond orders, in the DFT code (22 atoms): 93 s on 8 vCPUs (AMD EPYC).", "PBE0-D3(BJ) single points of the two unrelaxed fragments, in the DFT code (45 atoms): 94 s on 16 vCPUs (AMD EPYC)."]}